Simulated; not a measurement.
{"formula": "ErAlGe", "space_group": "Cmcm", "property": "Bader charges", "method": {"name": "r²SCAN, with Bader's analysis of the density", "program": "our DFT code", "known_error": "In our tests on ten compounds of lanthanides with 4f in the core, our DFT code's charge on the lanthanide was 0.03 to 0.08 e higher than VASP's, and no other element's differed by more."}, "notes": ["A Bader charge is not an oxidation state: in a salt it's usually smaller, and in an alloy it also counts how the atoms share the space.", "Our own script averages the atoms' charges, and gives any maximum of the density on a bond between two like atoms of a non-metal or metalloid to those atoms.", "Electrons between the atoms, as in an electride, count as an atom's unless the density has a maximum there.", "The remaining notes are on the crystal's structure and ground state.", "Er is calculated as trivalent, with its 4f electrons held in the core, so their moment and levels are left out. Its PAW file is pslibrary's, regenerated with an added f projector that was set by agreement with VASP."], "values": {"mean_charges_e": {"Er": 1.47, "Al": 0.63, "Ge": -2.1}, "mean_basin_volumes_Å3": {"Er": 16.5, "Al": 14.7, "Ge": 27.8}}, "structure": {"cell": {"a": 4.01, "b": 10.333, "c": 5.695}, "sites": [["Er", "4c", 0, 0.3104, 0.25], ["Al", "4a", 0, 0, 0], ["Ge", "4c", 0, 0.6071, 0.25]], "relaxed_in": "r²SCAN", "starting_structure": "a calculated one from the Materials Project"}, "ground_state": {"method": "r²SCAN", "program": "our DFT code", "energy_above_hull_meV_per_atom": 0, "magnetic_order_without_4f_moments": "none"}, "run_times": {"this_property": ["Our DFT code, r²SCAN single point with Bader charges (6 atoms, 750 k-points): 23 s on 4 vCPUs (AMD EPYC)."]}}